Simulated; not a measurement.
{"formula": "Bi6MgO8(SO4)2", "space_group": "C2", "property": "point defect", "of": {"defect": "O vacancy", "site": ["O", "2b", 0, 0.2774, 0.5]}, "method": {"name": "HSE06 supercell at one k-point, with the atoms held where r²SCAN left them after a search in PBEsol, and corrected for its size", "program": "VASP 6.6.1, with our DFT code for the band gap and the permittivities, and pydefect 0.10.1 for the correction", "known_error": "Seven anion vacancies' levels were 0.5 eV from measured ones on average."}, "notes": ["A charge more negative than −2 would be unusual for this defect, and isn't counted.", "Only the nearest neighbours are listed, so longer bonds may be left out.", "In such a compound of Bi, HSE06's gap may be too wide as well as too narrow, and the levels' depths err with it.", "The remaining notes are on the crystal's structure and ground state.", "With spin–orbit coupling a gap in r²SCAN is usually too narrow, so it needn't be nearer the real one than the gap without."], "caution": "Some of these results are doubtful; see the notes after them.", "values": {"host_band_gap_eV": 4.3, "stable_charges": null, "transition_levels": [{"charges": "+2/0", "above_valence_band_eV": 2.68, "below_conduction_band_eV": 1.62}, {"charges": "0/-2", "above_valence_band_eV": null, "below_conduction_band_eV": null}]}, "structure": {"cell": {"a": 15.557, "b": 5.543, "c": 11.347, "beta": 131.85}, "sites": [["Bi", "4c", 0.0221, 0, 0.6947], ["Bi", "4c", 0.1535, 0.5054, 0.6457], ["Bi", "4c", 0.1608, 0.5787, 0.9906], ["Mg", "2a", 0, 0.9898, 0], ["S", "4c", 0.142, 0.4674, 0.2733], ["O", "2b", 0, 0.2774, 0.5], ["O", "2b", 0, 0.7558, 0.5], ["O", "4c", 0.0696, 0.4965, 0.3145], ["O", "4c", 0.093, 0.9313, 0.9436], ["O", "4c", 0.1061, 0.2437, 0.1776], ["O", "4c", 0.1192, 0.6775, 0.1723], ["O", "4c", 0.1622, 0.7286, 0.8111], ["O", "4c", 0.1729, 0.2339, 0.8141], ["O", "4c", 0.2348, 0.9551, 0.5871]], "relaxed_in": "r²SCAN", "starting_structure": "a guess, made by putting other elements into another crystal's structure, and relaxing or resizing it with learned potentials"}, "ground_state": {"method": "r²SCAN", "program": "our DFT code", "energy_above_hull_meV_per_atom": 0, "magnetic_order": "none"}, "notes_on_the_results": {"notes": ["Charges from +2 to −4 were calculated, in a supercell of 75 atoms whose images lie 11.3 Å apart. There, at one mean-value k-point, away from Γ, VASP relaxed 20 defect structures with PBEsol, and then, with r²SCAN, the best at each charge that the defect held. A relaxation stops, often at its first step in the second functional, once it is predicted to gain under 4 meV more in the first or 8 meV in the second, and that gain is counted. One that runs out of steps may have up to 50 meV left. The size correction (after Kumagai and Oba) uses a static permittivity of 13 to 28 by axis. Of three sites it is on the one that is lowest at a charge of +2, by 2.66 and 2.69 eV in PBEsol. Its other charges were started only there, and on another site its levels may differ. Of the nine sites that O has, only three were calculated.", "VASP then ran HSE06 on seven of the defect's structures and on the perfect cell, with the atoms held. Those are the states that were stable in r²SCAN or might become so, and the hybrid hasn't tested any other charge. The valence-band top is the perfect cell's highest level, moved by r²SCAN's step from its k-point to the true top, and the gap of 4.3 eV is HSE06's by our DFT code. These values leave out spin–orbit coupling, which narrows the ground state's gap by 0.33 eV.", "The study in r²SCAN has these doubts. At a charge of −2, but for the move of the conduction-band bottom to HSE06's, electrons are bound hardly more deeply than in the perfect crystal, if at all, and may lie on the host. So that charge isn't counted. At a charge of −4, but for the move of the conduction-band bottom to HSE06's, electrons are bound hardly more deeply than in the perfect crystal, if at all, and may lie on the host. So that charge isn't counted. Whether a charge more negative than 0 is stable isn't known, since that turns on an energy that this method can't give. The hybrid ran only on its structures, so a level beside a charge of −2 and −4 isn't settled here either.", "As the Fermi level rises through the gap, the defect's charge seems to go from +2 to 0, then −2, then −4. (+2/0) lies 2.68 eV above the valence-band top and 1.62 eV below the conduction-band bottom. It takes more than one electron at once (negative U), and there the charge +1 lies 0.36 eV higher. (0/−2) isn't settled, and came out 3.89 eV above the valence-band top and 0.42 eV below the conduction-band bottom. It takes more than one electron at once (negative U), and there the charge −1 lies 0.24 eV higher. (−2/−4) isn't settled, and came out 3.89 eV above the valence-band top and 0.41 eV below the conduction-band bottom. It takes more than one electron at once (negative U), and there the charge −3 lies 0.12 eV higher.", "Counting from the valence-band top, the study from r²SCAN's energies, in the same gap, has (+2/0) at 2.69 eV; (0/−2) at 3.89 eV; (−2/−4) at 3.96 eV. Not all of that study's levels are settled.", "At a charge of +2, its 4 nearest Bi (at first 2.18 to 2.52 Å away) move about 0.2 Å outwards, and its nearest O (at first 2.65 Å away) moves about 0.55 Å inwards. At a charge of 0, its 4 nearest Bi (at first 2.18 to 2.52 Å away) move by up to 0.1 Å outwards and 0.2 Å inwards, and its nearest O (at first 2.65 Å away) moves about 0.15 Å outwards. At a charge of −2, one O atom nearby moves 1.4 Å away from the site, and then has 3 Bi at 2.19 to 2.26 Å and 2 O at 2.52 to 2.56 Å, while one other O atom moves 0.8 Å. At a charge of −4, one O atom nearby moves 1.1 Å away from the site, and then has 3 Bi at 2.18 to 2.28 Å and 2 O at 2.55 to 2.59 Å, while 4 other O atoms move 0.5 to 0.6 Å.", "At a charge of −4 the defect has more electrons than its kind usually holds. The extra electrons may be trapped on the host's atoms beside it, and no run shows whether they would be lower if trapped far away.", "The remaining notes are on the crystal's structure and ground state.", "Without spin–orbit coupling, a wide gap in r²SCAN of an oxide of Bi is typically within about 10% of the measured edge of absorption."]}, "run_times": {"this_property": ["Our DFT code, r²SCAN single point (25 atoms, 24 k-points): 19 s on 4 vCPUs (Intel Xeon).", "Our DFT code, HSE06 single point with band energies (25 atoms, 24 k-points, bands at 1 k-point): 2.5 min on 16 vCPUs (Intel Xeon).", "Our DFT code, r²SCAN single point with band energies (25 atoms, 72 k-points, bands at 4 k-points): 15 s on 16 vCPUs (Intel Xeon).", "Our DFT code, r²SCAN DFPT Γ-point phonons, permittivity and Born charges with their ground state (25 atoms, 24 k-points, further k-points of its own for the field's response): 2.3 min on 16 vCPUs (Intel Xeon).", "pydefect, finite-size charge corrections, 29 runs: 2 to 3 s each on 4 vCPUs, summing to 73 s.", "Its runs, timed or not, include those on the perfect crystal, and the semilocal search for the defect's structures."]}}